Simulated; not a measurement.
{"material": "amorphous Si₄₂Al₂₃Zr₂₃B₁₂ oxynitride with 44% N", "nominal_atomic_percent": {"Al": 9.22, "B": 4.81, "N": 26.37, "O": 33.56, "Si": 16.83, "Zr": 9.22}, "how_its_cells_were_made": "The learned potential PET-MAD-S 1.6 cooled 6 melts of about 100 atoms (starting temperature 4000 to 4400 K) at 110 to 120 K/ps, with its pressure corrected to DFT's, to 45% of their starting temperature, and then to 300 K in a few ps. VASP, in r²SCAN+rVV10 without spin, then relaxed each glass's atoms and volume at 0 K. Springs kept the hot anions from pairing. So fast a quench leaves more disorder than a real glass has, and the composition may really crystallise or unmix.", "caution": "Some of these results are doubtful; see the notes after them.", "cell": "Number 3 of 6. One cell's values scatter about the glass's.", "atoms_in_the_cell": {"Al": 9, "B": 5, "N": 26, "O": 34, "Si": 17, "Zr": 9}, "structure": {"method": "A learned potential's quench, last relaxed in r²SCAN+rVV10 by our DFT code.", "cubic_cell_side_angstrom": 10.669, "positions_angstrom": {"Al": [[7.97, 9.78, 6.79], [4.37, 6.07, 4.88], [8.6, 1.85, 5.8], [0.52, 2.66, 5.64], [8.52, 4.48, 6.32], [7.0, 8.17, 0.56], [9.1, 3.64, 0.37], [2.76, 3.04, 9.29], [9.25, 9.47, 2.0]], "B": [[3.81, 0.43, 8.85], [2.04, 5.23, 0.58], [6.2, 4.48, 8.08], [3.94, 1.4, 0.55], [0.39, 8.17, 3.43]], "N": [[0.07, 8.43, 2.04], [0.65, 9.24, 4.39], [2.76, 6.44, 8.16], [2.62, 0.49, 4.01], [1.28, 6.03, 1.25], [7.67, 8.17, 5.91], [9.25, 3.04, 2.1], [9.67, 3.04, 6.88], [7.29, 5.39, 7.42], [2.74, 5.42, 5.52], [5.31, 5.22, 8.93], [4.29, 7.22, 10.11], [10.02, 1.45, 4.47], [5.25, 9.82, 3.53], [0.25, 3.9, 4.17], [7.34, 0.83, 6.61], [0.94, 0.84, 6.42], [2.87, 4.53, 10.43], [5.37, 7.62, 7.49], [7.13, 7.26, 9.7], [4.03, 1.3, 1.89], [1.08, 2.41, 8.78], [3.68, 1.53, 9.93], [0.37, 6.92, 4.12], [6.79, 1.58, 2.59], [4.61, 0.86, 7.64]], "O": [[9.19, 0.48, 1.49], [3.36, 9.3, 5.93], [2.37, 2.77, 5.67], [6.54, 4.63, 2.5], [5.01, 1.7, 4.41], [3.24, 3.94, 7.88], [9.61, 7.08, 7.78], [3.21, 8.99, 1.49], [1.06, 1.9, 2.29], [9.98, 7.12, 10.36], [10.55, 0.07, 9.06], [9.01, 5.64, 2.95], [6.75, 0.75, 9.19], [8.15, 9.19, 3.31], [2.9, 3.31, 3.23], [8.18, 5.14, 0.52], [4.25, 7.4, 3.8], [0.79, 4.76, 7.44], [4.01, 9.7, 9.45], [5.66, 9.21, 0.69], [1.36, 8.38, 10.23], [9.39, 5.72, 5.48], [9.57, 9.92, 6.0], [8.42, 9.17, 0.44], [6.32, 3.12, 7.87], [7.05, 7.11, 2.01], [4.67, 4.28, 4.64], [7.78, 3.34, 5.17], [1.05, 8.44, 7.23], [9.75, 4.14, 9.45], [8.54, 9.46, 8.44], [6.11, 6.36, 5.14], [2.46, 0.1, 8.21], [8.12, 2.19, 0.07]], "Si": [[5.36, 0.76, 3.07], [7.71, 5.61, 2.02], [10.66, 3.55, 8.19], [2.59, 1.72, 2.88], [6.22, 1.42, 7.79], [6.67, 6.95, 6.58], [3.68, 5.68, 9.41], [10.21, 5.45, 4.05], [4.18, 8.78, 0.2], [0.99, 0.85, 8.14], [0.11, 10.65, 5.13], [8.21, 1.75, 1.71], [10.49, 2.59, 3.15], [0.6, 7.48, 0.73], [2.38, 5.15, 7.16], [3.03, 3.92, 4.72], [5.65, 6.94, 9.05]], "Zr": [[3.2, 0.69, 6.02], [3.23, 9.14, 3.53], [3.31, 8.42, 7.77], [6.56, 8.28, 3.91], [8.64, 6.1, 9.23], [10.58, 8.58, 8.83], [10.14, 7.81, 5.81], [6.28, 3.26, 3.88], [8.46, 0.16, 9.89]]}}, "density": {"method": "The volume that VASP's r²SCAN+rVV10 gave after the learned potential's quench.", "known_error": "It was 4% from the measured density (root mean square) in 45 oxide glasses and dense films.", "g_per_cm3": 3.42}, "thermal_conductivity": {"method": "Calculated by the harmonic theory of Allen and Feldman, in r²SCAN+rVV10 without spin, by our plane-wave PAW DFT code. That relaxed the cell's atoms again at its volume, to 0.003 eV/Å, and found its force constants by perturbation theory, at 500 eV and Γ. They were interpolated to 4×4×4 wavevectors, with the long-ranged forces of the Born charges. A mode's diffusivity sums its couplings to the others by the heat flux, and we gave that sum's delta function a Gaussian's standard deviation of 1.6 meV, which is four spacings of the lower half of the modes. The modes have Bose–Einstein statistics, and the structure is frozen at every temperature. Anharmonicity, the long free paths of sound waves, any electrons' heat and a film's interfaces are left out.", "known_error": "It usually reads low, and it failed its check on films. For about 55 bulk oxide glasses at room temperature, it gave a median 0.8 of the measured value, and 0.65 to 1.1 for eight in ten. About a quarter of those were measured as diffusivities, which we multiplied by our own heat capacities. For 19 oxide and nitride films the median was 0.8 too, but that range was 0.5 to 1.6, and it predicted the changes between one laboratory's films no better than assuming none. In–Zn and In–Ga–Zn oxides read 0.45 to 0.75, and no oxide of Hf or Zr could be checked. Other temperatures are nearly unchecked, and the cold values can be much lower still, as Si₃N₄'s was at 100 K.", "at_300_k_w_per_m_k": 0.93, "along_x_y_and_z_at_300_k_w_per_m_k": [0.912, 1.01, 0.872], "by_temperature_w_per_m_k": {"100 K": 0.403, "150 K": 0.596, "200 K": 0.741, "250 K": 0.849, "300 K": 0.93, "400 K": 1.04, "500 K": 1.1, "600 K": 1.15}}, "dielectric_response": {"method": "Perturbation theory in r²SCAN+rVV10 by our DFT code, on a shifted 2×2×2 mesh, with the ions' part from the harmonic modes at Γ. One soft mode can dominate that part in a cell.", "known_error": "These weren't themselves checked against measurements. In 356 oxide cells both constants were a median 2% above those of a method in VASP, whose static constant erred by about 25% against measured oxides. That one was 1.6 to 1.8 times too high for five of nine films with much La or Zr, and only 0.4 to 0.6 of the four highest measured constants, those of Nb₂O₅, SrTa₂O₆, LaLuO₃ and a bismuth borate.", "electronic_dielectric_constant": 3.73, "static_dielectric_constant": 9.99, "mean_born_charges_e": {"Al": 2.78, "B": 2.07, "N": -2.37, "O": -2.11, "Si": 3.34, "Zr": 4.58}}, "notes_on_the_results": {"caution": ["In this cell, as last relaxed in r²SCAN+rVV10 by our DFT code, boron has only two neighbours within 2 Å at 2 of 5 sites. The learned potential's fast quench often leaves such atoms, which a real glass needn't have. In r²SCAN+rVV10, cells with them typically have a harmonic mode at 1,800 to 2,100 cm⁻¹, which cells without them lack."]}, "run_times": ["r²SCAN+rVV10 relaxation, perturbation theory with a field and Allen–Feldman sums in our DFT code (100 atoms): 457 s on 16 vCPUs (AMD EPYC)."]}